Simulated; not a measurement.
{"molecule": "WCl(NH2)", "what": "The cross section and rate for the ionisation of amidochlorotungsten by electrons, with its polarisability, in the gas", "formula": "H2ClNW", "ligands": {"NH2": "amido"}, "about": "Each species is calculated as one molecule in vacuum, in its lowest form found. Molecules are chosen to fill series, and some have never been made.", "series": ["The ions of MCl(NH2), in the gas", "The ions of W(NH2)X, in the gas", "The ions of WClX, in the gas", "The ions of WClₙ(NH2), in the gas", "The ions of WCl₂₋ₙ(NH2)ₙ, in the gas"], "method": {"structure": "The lowest form found of the neutral, a quintet, from starts that the learned potential OrbMol-v2 proposed. It was relaxed in ωB97X-D3(BJ), in PySCF.", "cross_section": "The binary-encounter-Bethe (BEB) model of Kim and Rudd (Phys. Rev. A 50, 3954), a formula with no fitted constant, on the binding and kinetic energies of Hartree–Fock orbitals from PySCF 2.15.1. Those are in def2-TZVP. The level with the largest share (95%) of the orbital that ωB97X-D3(BJ)'s ion lacks is moved to ωB97M-V's vertical ionisation energy, as is any that lies above that, and the others keep Hartree–Fock's energies, which are often too deep. The rates depend strongly on those levels, so they're rougher than the peak. It's the total over all the ions that a collision gives, but leaves out excitation followed by autoionisation. Orbitals of like energies are listed together. Atoms beyond Ne have that basis uncontracted, and SBKJC core potentials, after Huo and Kim (Chem. Phys. Lett. 319, 576). Ionisation from those cores is left out.", "on_G₀W₀'s_levels": "The same sum, on ωB97X-D3(BJ)'s orbitals in that basis, with their binding energies from PySCF's G₀W₀ (density-fitted, by analytic continuation), and with no level moved. Each estimates a band of the photoelectron spectrum, without spin–orbit coupling, though beyond about 20 eV a real band often breaks up into satellites. Levels that DFT puts deeper than 40 eV only keep DFT's energies, and are marked so. A level's make-up is Löwdin's, in the free atoms' orbitals. Each spin has levels of its own, which only roughly stand for the ion's multiplets.", "dipole_and_polarisability": "ωB97M-V without its VV10 term, in PySCF, with all electrons in x2c-TZVPPall and diffuse functions. The polarisability is the electronic part alone, from the dipole in small static fields."}, "checks_against_measurements": ["On 1 measured peak cross section of a transition metal's compound, BEB on Hartree–Fock's levels is off by 0.30 Å² (2.0%), but that is too few to judge. BEB on G₀W₀'s levels is off by 9.7%.", "The rates, and the cross sections away from the peak, aren't checked.", "On 23 measured first photoelectron bands of transition metals' compounds (mostly closed shells), G₀W₀ is off by a mean of 0.25 eV (2.6%) and at most 0.7 eV, which passes the limit of 5% that was set beforehand. Their deeper levels aren't checked.", "On 16 measured polarisabilities (of hydrides, halides, three metallocenes and OsO4), ωB97M-V is off by a mean of 0.31 Å³ (3.6%), which passes the limit of 6% that was set beforehand, as do its trends. It had no case like this one, so this counts as unchecked."], "doubts": ["Some of these results are doubtful; see the notes after them."], "vertical_ionisation_energy_eV": {"ωB97M-V": 7.85, "PBE0-D3(BJ)": 7.88, "r²SCAN-D4": 7.77, "B2GP-PLYP-D3(BJ)": 7.78, "CCSD(T)": 7.83}, "Hartree–Fock_orbitals_[binding_eV,kinetic_eV,electrons]": [[9.2, 26.1, 1], [9.3, 43.5, 1, "moved to the ionisation energy"], [10.1, 39.6, 1], [10.5, 44.4, 1], [11.3, 35.3, 1], [11.9, 37.9, 1], [12.0, 23.2, 2], [12.2, 25.3, 1], [13.0, 27.5, 2], [13.2, 28.9, 1], [15.9, 40.5, 2], [18.0, 35.1, 2], [28.3, 15.8, 2], [30.4, 50.3, 2], [50.0, 51.2, 2], [51.4, 49.5, 1], [56.0, 48.9, 3], [91.5, 37.0, 1], [95.2, 36.0, 1], [423.2, 601.9, 2]], "BEB_cross_section_Å²": {"8 eV": 0.0133, "10 eV": 0.285, "12 eV": 0.88, "15 eV": 2.55, "20 eV": 5.2, "30 eV": 8.47, "50 eV": 10.9, "70 eV": 11.3, "100 eV": 10.8, "200 eV": 8.48, "500 eV": 4.94, "1000 eV": 2.99}, "its_peak": {"eV": 69, "Å²": 11.3}, "BEB_rate_coefficient_for_Maxwellian_electrons_m³_per_s": {"kT = 2 eV": {"value": 5.1e-16, "with_the_methods'_highest_and_lowest_ionisation_energies": [5.1e-16, 5.3e-16]}, "kT = 3 eV": {"value": 3.5e-15, "with_the_methods'_highest_and_lowest_ionisation_energies": [3.5e-15, 3.5e-15]}, "kT = 5 eV": {"value": 2e-14, "with_the_methods'_highest_and_lowest_ionisation_energies": [1.9e-14, 2e-14]}, "kT = 10 eV": {"value": 8.9e-14, "with_the_methods'_highest_and_lowest_ionisation_energies": [8.9e-14, 9e-14]}}, "on_G₀W₀'s_levels": {"G₀W₀_levels_[binding_eV,kinetic_eV,electrons,make-up]": [[7.7, 44.5, 1, "75% W 5d, 20% Cl 3p"], [8.5, 31.1, 1, "47% W 5d, 33% W 6s"], [8.6, 43.5, 1, "97% W 5d"], [8.7, 36.6, 1, "78% W 5d"], [10.7, 37.9, 2, "76% N 2p"], [11.4, 22.9, 2, "92% Cl 3p"], [11.5, 24.3, 1, "85% Cl 3p"], [11.8, 24.4, 1, "79% Cl 3p, 20% W 5d"], [12.2, 29.9, 1, "70% Cl 3p"], [12.5, 30.3, 1, "65% Cl 3p"], [14.4, 40.7, 1, "59% N 2p"], [14.7, 40.2, 1, "56% N 2p"], [16.9, 35.9, 2, "64% N 2p, 30% H 1s"], [23.9, 16.0, 2, "90% Cl 3s"], [26.5, 51.0, 2, "62% N 2s, 28% H 1s"], [46.6, 50.8, 2, "100% W 5p", "DFT's"], [47.6, 49.6, 1, "97% W 5p", "DFT's"], [49.4, 49.5, 3, "99% W 5p", "DFT's"], [83.0, 37.4, 1, "99% W 5s", "DFT's"], [84.8, 37.0, 1, "99% W 5s", "DFT's"], [392.2, 601.4, 2, "100% N 1s", "DFT's"]], "BEB_cross_section_Å²": {"8 eV": 0.0261, "10 eV": 0.602, "12 eV": 1.55, "15 eV": 3.64, "20 eV": 6.64, "30 eV": 10.2, "50 eV": 12.7, "70 eV": 13.0, "100 eV": 12.3, "200 eV": 9.55, "500 eV": 5.51, "1000 eV": 3.32}, "its_peak": {"eV": 66, "Å²": 13.0}, "BEB_rate_coefficient_for_Maxwellian_electrons_m³_per_s": {"kT = 2 eV": 8.2e-16, "kT = 3 eV": 5.1e-15, "kT = 5 eV": 2.6e-14, "kT = 10 eV": 1.1e-13}, "agreement": "Its first level, at 7.72 eV, is 2% below ωB97M-V's vertical ionisation energy without its spin–orbit shift. Its peak is 15% above that on Hartree–Fock's levels, and its rate at kT = 3 eV is 46% above theirs."}, "in_ωB97M-V": {"dipole_moment_D": 3.17, "mean_polarisability_Å³": 10.7}, "atoms_in_ωB97X-D3(BJ)_Å": "W 0.000 0.000 0.000; Cl 2.082 -1.001 0.041; N -1.747 -0.009 0.848; H -2.487 -0.666 0.630; H -1.973 0.475 1.709", "notes_on_the_results": {"doubts": ["The triplet of WCl(NH2) lies too close to its quintet to be sure of its spin."]}, "run_times": ["ωB97X-D3(BJ) relaxations of a neutral species, with its vibrations, and its single points in four functionals and with spin–orbit coupling, and its ions at that structure, its Hartree–Fock orbitals and its dipole in small fields, in PySCF (5 atoms): 1,181 s on 4 vCPUs (AMD EPYC).", "ωB97X-D3(BJ) single points of a neutral and its cation, with the neutral's Hartree–Fock orbitals and G0W0 levels, in PySCF (5 atoms): 26 s on 4 vCPUs (AMD EPYC)."]}